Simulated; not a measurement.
{"formula": "Sr2YRuO6", "space_group": "P2_1/c", "property": "magnetocrystalline anisotropy and orbital moments", "method": {"name": "r²SCAN with spin–orbit coupling, in the projected form, by second variation, without the spins' canting", "program": "dft", "known_error": "On insulators with first-row d³ or high-spin d⁵ ions in our tests, it missed the measured anisotropy by up to 0.35 meV per magnetic atom. On eight of those in the DFT code, second variation missed by up to 0.13 meV, which was half of that crystal's measured value, and gave the wrong sign for one with a tiny anisotropy. r²SCAN has no unique form for spins that can tilt. On 60 random magnets with small cells, in the DFT code but with older PAW data and coarser k-meshes, the spin–orbit part in its multicollinear form, which we trust less, differed from the projected form's by a median of 21%, and had the other sign for 6."}, "notes": ["These values belong to the calculated collinear order, which may well not be the real one, and another order would have others.", "With 4d and 5d ions we have set three insulators against measurements, whose sizes are uncertain by a factor of two or three. For SrRu₂O₆ and NaOsO₃ r²SCAN gave the measured easy axis, but a smaller size, by up to about five times, or fifteen with canting left out. For (NH₄)₂ReF₆, with rubidium standing in for its ammonium, it gave about twice the size that a powder's susceptibility suggests, and the other sign.", "The anisotropy is for 0 K, and includes the dipolar energy. We haven't tested the orbital moments against measurements.", "An element's sites are numbered as they come in the structure.", "The remaining notes are on the crystal's structure and ground state.", "r²SCAN can choose the wrong magnetic order, or give one to a crystal that really has none."], "caution": "Some of these results are doubtful; see the notes after them.", "values": {"anisotropy_constant_MJ_per_m3": 0.11, "anisotropy_energy_meV_per_magnetic_atom": 0.096, "easy_axis": "[1 0 0.64]", "hard_axis": "[1 0 −0.41]", "direction_is_clear_of_the_known_error": false, "orbital_moments_μB": {"spins along [1 0 0.64]": {"Ru": -0.016, "O1": -0.002, "O2": 0.007, "O3": 0.007}, "spins along b": {"Ru": -0.017, "O1": 0.007, "O2": 0.004, "O3": 0.001}}}, "structure": {"cell": {"a": 5.767, "b": 5.808, "c": 9.97, "beta": 124.98}, "sites": [["Sr", "4e", 0.2584, 0.0339, 0.7507], ["Y", "2a", 0, 0, 0], ["Ru", "2d", 0.5, 0, 0.5], ["O", "4e", 0.1944, 0.0176, 0.2667], ["O", "4e", 0.2694, 0.6998, 0.0375], ["O", "4e", 0.3425, 0.2302, 0.0394]], "relaxed_in": "r²SCAN", "starting_structure": "a calculated one from the Materials Project"}, "ground_state": {"method": "r²SCAN", "program": "dft", "energy_above_hull_meV_per_atom": 0, "magnetic_order": "antiferromagnetic"}, "notes_on_the_results": {"notes": ["In the calculated order, spins are opposed in 2/3 of the Ru–Ru pairs at 5.77 Å and in 2/3 at 5.80 Å. The real crystal's pattern can be another.", "Spin–orbit coupling is added to the collinear state by second variation. In r²SCAN the spin moments within atomic spheres are Ru ±1.60, O1 ±0.10, O2 ±0.11, O3 ±0.10 μB. Without spin–orbit coupling, and on a rough k-mesh, the gap is about 1.2 eV.", "The easiest direction comes out as [1 0 0.64]. Spins along b cost 0.096 meV per magnetic atom more, and along [1 0 −0.41], the hardest, 0.150. The barrier between the first two is K = 0.112 MJ/m³, to within about 0.002 from the k-points and their smearing. In our tests on insulators semilocal functionals have missed by as much as this K, so which direction is easiest is in some doubt.", "In meV per magnetic atom, the energy along b less that along [1 0 0.64] is made of +0.105 from spin–orbit coupling in second variation and −0.010 from the dipolar fields between the atoms (without a sample's shape). Half the change in each element's spin–orbit energy is Sr +0.011, Y +0.001, Ru +0.095, O −0.001. That splits what two elements cause together equally between them, and would add up to the first part if second order were exact.", "Orbital moments are means over a site's atoms, projected on orthogonalised (Löwdin) atomic orbitals, in second variation, and positive where parallel to the atom's spin.", "The dipolar part is summed over the spin density of the run without spin–orbit coupling. It leaves out each atom's field on itself, taking an atom to be all the points that lie nearest to it.", "In its projected form, r²SCAN sees the spin density only along the direction that is being tested, so a tilt of the spins away from that direction has no exchange field. Symmetry lets the spins cant when they lie along some of these directions. The projected form leaves out the energy of that canting, which can exceed the whole anisotropy, and reverse its sign. Second variation in the multicollinear form, which includes canting but can also give an ion a false anisotropy, above all one of spin ½, would make the whole energy along b less that along [1 0 0.64] +0.092 meV per magnetic atom, in place of +0.096.", "The finest k-mesh has 288 points, with a smearing of 0.05 eV. The directions are compared by their free energies at that smearing. The PAW data and the cutoff, of 594 eV, are the defaults of the DFT code.", "The remaining notes are on the crystal's structure and ground state.", "Without a U, the gap in r²SCAN of a compound with moments on an open d shell can be several times too narrow.", "The ground state leaves out spin–orbit coupling, which is strong on Ru, and can change or remove the moments, and with them the order and any gap."]}, "run_times": {"this_property": ["r²SCAN single point (20 atoms, 36 k-points, spin-polarised): 26 s on 4 vCPUs (Intel Xeon).", "NumPy and SciPy, dipolar sum over the spin density: 13 s on 4 vCPUs (Intel Xeon).", "r²SCAN single point with force-theorem magnetic anisotropy, continued from the converged state, 2 runs (20 atoms, 36 k-points, 288-point k-mesh for the non-self-consistent bands, spin-polarised): 3.7 to 4.2 min each on 4 vCPUs (Intel Xeon).", "Together these used 34 vCPU-minutes."]}}